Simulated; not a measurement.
{"formula": "Cr2Pd9Sb", "space_group": "P4/mmm", "property": "Bader charges", "method": {"name": "r²SCAN, with Bader's analysis of the density", "program": "our DFT code", "known_error": "In our tests on over 100 crystals, our DFT code's and VASP's mean charges of an element differed by 0.01 e in the median, and by about 0.3 e at most, in perchlorates, where our DFT code's match a calculation with all the electrons."}, "notes": ["Sites are numbered by element in the order of the structure's list, and are given only where an element's atoms differ by 0.05 e or more.", "A Bader charge is not an oxidation state: in a salt it's usually smaller, and in an alloy it also counts how the atoms share the space.", "Our own script averages the atoms' charges, and gives any maximum of the density on a bond between two like atoms of a non-metal or metalloid to those atoms.", "Electrons between the atoms, as in an electride, count as an atom's unless the density has a maximum there.", "The values leave out spin–orbit coupling.", "The remaining notes are on the crystal's structure and ground state.", "r²SCAN puts the magnetic metals Cr, Fe and Co too low in energy beside many of their compounds, so one that has been made can seem unstable, most of all where that element is among its competing phases.", "r²SCAN can give a metal moments that are too large, or that the real one lacks, and can choose the wrong order."], "values": {"mean_charges_e": {"Cr": 1.01, "Pd": -0.3, "Sb": 0.68}, "charges_of_unlike_sites_e": {"Pd1": -0.23, "Pd2": -0.36, "Pd3": -0.32, "Pd4": -0.28}, "mean_basin_volumes_Å3": {"Cr": 10.9, "Pd": 16.1, "Sb": 16.6}}, "structure": {"cell": {"a": 3.957, "c": 11.693}, "sites": [["Cr", "2g", 0, 0, 0.3394], ["Pd", "1c", 0.5, 0.5, 0], ["Pd", "2e", 0, 0.5, 0.5], ["Pd", "2h", 0.5, 0.5, 0.3357], ["Pd", "4i", 0, 0.5, 0.1719], ["Sb", "1a", 0, 0, 0]], "relaxed_in": "r²SCAN", "starting_structure": "a calculated one from the Alexandria database"}, "ground_state": {"method": "r²SCAN", "program": "our DFT code", "energy_above_hull_meV_per_atom": 19, "magnetic_order": "antiferromagnetic"}, "run_times": {"this_property": ["Our DFT code, r²SCAN single point with Bader charges (24 atoms, 243 k-points, spin-polarised): 53 s on 16 vCPUs (AMD EPYC)."]}}